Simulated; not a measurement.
{"formula": "NaH3Se2O6", "space_group": "P2_1/c", "property": "relaxed structure and ground state", "method": {"name": "MS2", "program": "VASP 6.6.1", "in_general": "The crystal is relaxed with density functional theory in VASP, a plane-wave PAW code, using MS2, a meta-GGA functional, with spin. DFT starts from a learned potential's guess (PET-MAD or PET-OMat) where that lies near the starting structure, and from the starting structure too where the guess goes far. A few collinear magnetic orders are tried wherever a moment survives, and the relaxation keeps the starting symmetry unless such an order lowers it. All this is at 0 K, for perfectly ordered crystals, without zero-point energy, spin–orbit coupling, a Hubbard U or long-range dispersion forces. VASP gives the energies, forces and stresses, and our own optimiser moves the atoms and the cell, with the stress corrected for the finite cutoff. In our tests, runs on one structure settled in states up to 0.17 eV per atom apart, and volumes were up to 8% too small.", "caveats": ["In the real crystal, each H lies in one of two places at random. Here a third of them lie midway between those places, and the rest in one of them."]}, "structure": {"cell": {"a": 5.837, "b": 4.947, "c": 11.547, "beta": 118.12}, "sites": [["Na", "2a", 0, 0, 0], ["H", "2b", 0.5, 0, 0], ["H", "4e", 0.2819, 0.0508, 0.6645], ["Se", "4e", 0.327, 0.6241, 0.8326], ["O", "4e", 0.1453, 0.7107, 0.1931], ["O", "4e", 0.3325, 0.6719, 0.4543], ["O", "4e", 0.3519, 0.2148, 0.6409]], "relaxed_in": "MS2", "starting_structure": "a calculated one from the Materials Cloud three-dimensional crystals database, as copied in the data set Massive Atomic Diversity", "before_relaxation": {"space_group": "P2_1/c", "cell": {"a": 5.742, "b": 4.739, "c": 11.572, "beta": 118.09}, "sites": [["Na", "2a", 0, 0, 0], ["H", "2b", 0.5, 0, 0], ["H", "4e", 0.2693, 0.029, 0.672], ["Se", "4e", 0.331, 0.6072, 0.8315], ["O", "4e", 0.1386, 0.7033, 0.1956], ["O", "4e", 0.3416, 0.6914, 0.4582], ["O", "4e", 0.3522, 0.2077, 0.6484]]}}, "values": {"volume_Å3_per_atom": 12.25, "density_g_per_cm3": 3.16, "formation_energy_eV_per_atom": -1.019, "band_gap_eV": 4.6, "least_direct_gap_eV": 4.71, "magnetic_order": "none"}, "notes_on_the_results": {"notes": ["Relaxed NaH₃Se₂O₆: space group P2_1/c, 24 atoms in the primitive cell, 12.25 Å³ per atom, 3.16 g/cm³", "Neighbours: Na has 6 O (4 at 2.39 and 2 at 2.44 Å) [NaO₆ octahedron, angles 80 to 100°]. H1 has 2 O at 1.21 Å (180° apart). H2 has 1 O at 1.00 Å, and faces 1 O at 1.63 Å (O–H···O 175°). Se has 3 O (1 at 1.67, 1 at 1.72 and 1 at 1.81 Å) [SeO₃ trigonal pyramid]. O1 has 1 H at 1.63 Å on another atom, 1 Se at 1.67 Å and 1 Na at 2.44 Å. O2 has 1 H at 1.21 Å, 1 Se at 1.72 Å and 1 Na at 2.39 Å. O3 has 1 H at 1.00 Å, 1 Se at 1.81 Å and 1 Na at 2.39 Å.", "Formation energy: −1.019 eV per atom, from bcc Na (space group Im-3m), H₂ molecules, trigonal Se (space group P3_121) and O₂ molecules.", "Magnetism: no moments survive from a start with parallel spins.", "Band gap (MS2): 4.60 eV, indirect, from the zone-boundary point k = (0, 0.5, 0.5) to a point near k = (0.5, 0.21, 0). The least direct gap is 4.71 eV, at a point near k = (0.5, 0.24, 0). Here k is in the reciprocal axes of the conventional cell."]}, "run_times": {"this_calculation": ["The learned potential PET-MAD, first guess at the structure, which DFT may not use (24 atoms): 14 s on 4 vCPUs (AMD EPYC).", "VASP, MS2 single point (24 atoms, 18 k-points, spin-polarised, light settings): 6.4 min on 4 vCPUs (AMD EPYC).", "VASP, MS2 single point (24 atoms, 72 k-points): 3.5 min on 16 vCPUs (AMD EPYC).", "The learned potential PET-OMat, finite-difference Hessian to precondition DFT's relaxation (24 atoms): 11 s on 4 vCPUs (AMD EPYC).", "VASP, MS2 relaxation (24 atoms, 18 k-points, 5 steps): 6.2 min on 16 vCPUs (AMD EPYC).", "VASP, MS2 single point with band energies (24 atoms, 36 k-points, bands at 140 k-points): 12 min on 16 vCPUs (AMD EPYC).", "Together these used 6.3 vCPU-hours."]}}